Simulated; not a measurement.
{"material": "amorphous Sb₁₆Ge₉Te₇₅", "family": "selector and phase-change alloys", "design": {"base": "Te", "second": "Ge", "second_percent": 9, "third": "Sb", "third_percent": 16, "fourth": null, "fourth_percent": 0}, "nominal_atomic_percent": {"Ge": 9.0, "Sb": 16.0, "Te": 75.0}, "method": "One cell of this glass, which learned potentials quenched from the melt and DFT then relaxed. One cell's values scatter about the glass's. The melts were cooled under a load, which was chosen to bring six trial glasses near their measured densities. So fast a quench leaves more disorder than a real glass has, and the composition may really crystallise or unmix. VASP then calculated the cells in r²SCAN+rVV10 at one k-point, without spin. A cell counts as relaxed if no force is over 0.15 eV/Å. A learned potential proposes how the ions follow a strain or a field, and directions in which it slides are pinned. That can leave one cell's modulus a fifth too high. The moduli are Voigt's averages, an upper bound. Neighbours are counted within 0.4 Å of the sum of their covalent radii but not across four-membered rings, and their means are over the atoms. The mean bond length averages each kind of bond's median. The formation energy is from the elements' crystals and molecules, whose runs had their own cutoff and k-meshes, with no correction. The electrons' responses are plain r²SCAN's. The spectrum is of independent electrons on a finer mesh, with the empty bands raised by HSE06's shift. Tauc's line is fitted where α is 100,000 to 400,000 per cm. The index is at 1550 nm, from that spectrum alone. The index leaves out the defects' absorption, below the Tauc gap or under 0.25 eV in r²SCAN. A nearly gapless cell's index can be a fifth from the others'.", "check_against_measurements": {"summary": "Against measurements on chalcogenide films and glasses, this method's mean error, and its root-mean-square error in a change, were: density 3% low and 4% (32 cases, and 1 with no value); Young's modulus 14% low and 20% (32 cases); index 7% high and 11% (18 cases); dielectric constant κ 4% high and 24% (8 cases, and 2 with no value); Tauc gap 22% low and 29% (27 cases). Over amorphous materials of all sorts, they were 1% high and 2% for 50 bond lengths, and 1% high and 13% for 53 coordination numbers. Between like materials the Tauc gap did no better than predicting no change. There were too few cases to judge dielectric constant κ. No formation energy or thermal conductivity was compared.", "properties": {"density": {"bar": "met", "least_change_taken_as_resolved": "10%"}, "Young's modulus": {"bar": "missed, with an error in a change of 20%, against a bar of 13% and 44% for predicting no change", "least_change_taken_as_resolved": "22%"}, "refractive index": {"bar": "missed, with an error in a change of 11%, against a bar of 3.5% and 22% for predicting no change", "least_change_taken_as_resolved": "13%"}, "mean bond length": {"bar": "missed, with an error in a change of 2.7% among films, against a bar of 2% and 22% for predicting no change", "least_change_taken_as_resolved": "4%"}, "mean coordination number": {"bar": "missed, with an error in a change of 13% (15% among films), against a bar of 10% and 69% for predicting no change", "least_change_taken_as_resolved": "17%"}}, "failed": {"Tauc gap, between like materials": "an error in a change of 29%, against a bar of 9% and 24% for predicting no change"}}, "atoms_in_the_cell": {"Ge": 9, "Sb": 16, "Te": 75}, "density_g_per_cm3": 5.651, "youngs_modulus_gpa": 19.959, "mean_coordination": 2.56, "mean_bond_length_angstrom": 2.822, "formation_energy_ev_per_atom": 0.062, "bulk_modulus_gpa": 17.391, "shear_modulus_gpa": 7.626, "failures": [], "structure_from_the_learned_potential": {"cubic_cell_side_angstrom": 15.004, "positions_angstrom": {"Ge": [[12.675, 2.693, 10.214], [4.461, 14.114, 9.154], [6.035, 6.665, 7.826], [14.031, 13.489, 13.087], [9.63, 8.362, 0.201], [11.768, 9.366, 3.231], [7.339, 13.093, 11.531], [14.045, 8.656, 4.107], [13.267, 6.125, 0.748]], "Sb": [[6.125, 2.909, 2.137], [6.662, 11.669, 2.956], [2.215, 0.557, 2.226], [10.588, 6.719, 8.404], [5.2, 14.577, 4.915], [8.356, 12.381, 7.334], [11.262, 13.426, 10.195], [4.72, 7.833, 3.902], [13.765, 2.8, 14.37], [1.318, 9.811, 4.919], [1.263, 1.533, 9.168], [4.17, 6.984, 14.822], [11.652, 3.738, 6.734], [8.572, 8.313, 5.428], [11.87, 13.675, 4.54], [3.066, 5.945, 10.205]], "Te": [[9.007, 6.134, 1.721], [4.011, 5.625, 2.283], [10.417, 11.596, 13.579], [7.393, 12.521, 14.083], [9.675, 2.594, 8.657], [11.909, 3.98, 1.269], [4.71, 11.598, 5.028], [10.085, 0.066, 2.069], [3.232, 4.943, 13.071], [0.612, 12.481, 3.919], [1.775, 3.995, 7.738], [6.33, 10.152, 6.958], [12.31, 8.586, 0.67], [6.89, 6.467, 14.199], [13.012, 5.058, 8.914], [13.427, 1.523, 7.1], [10.556, 10.805, 6.112], [0.483, 7.366, 10.702], [7.745, 8.264, 8.946], [9.139, 11.494, 10.465], [6.579, 0.295, 1.01], [12.967, 12.033, 2.409], [0.06, 6.524, 2.869], [3.801, 2.325, 3.89], [1.398, 11.461, 11.133], [12.591, 10.505, 8.079], [6.374, 3.4, 13.444], [0.614, 9.518, 8.988], [2.502, 12.959, 7.886], [12.379, 0.083, 14.272], [0.181, 5.655, 14.005], [2.653, 9.058, 12.536], [2.741, 9.868, 2.447], [9.723, 7.385, 12.65], [3.799, 1.277, 10.506], [11.516, 8.841, 10.084], [0.229, 3.039, 11.277], [14.94, 13.957, 10.679], [0.609, 3.239, 1.71], [4.248, 13.626, 1.829], [1.13, 8.362, 0.698], [2.733, 2.204, 0.023], [11.438, 3.552, 12.475], [7.088, 9.424, 13.933], [2.496, 6.884, 5.49], [6.391, 14.853, 7.561], [10.141, 0.347, 12.109], [5.036, 0.84, 13.537], [12.245, 6.23, 12.622], [4.434, 10.697, 14.072], [0.813, 13.274, 0.022], [13.508, 7.572, 6.42], [10.056, 2.221, 4.032], [10.638, 6.706, 4.014], [4.366, 3.44, 7.083], [7.648, 0.537, 10.756], [8.321, 13.248, 4.576], [10.514, 14.534, 7.708], [7.639, 9.028, 2.831], [9.113, 4.989, 10.081], [6.699, 6.032, 5.373], [8.524, 2.378, 0.012], [3.618, 7.861, 7.913], [10.211, 12.08, 1.355], [2.61, 0.0, 6.038], [14.926, 2.088, 4.745], [13.0, 0.882, 3.07], [13.095, 11.047, 12.973], [2.873, 13.102, 13.197], [14.164, 13.097, 6.188], [7.368, 2.314, 4.625], [4.815, 8.18, 10.92], [14.06, 5.046, 5.243], [5.097, 12.129, 10.687], [5.818, 4.462, 9.228]]}}, "structure_relaxed_by_dft": {"cubic_cell_side_angstrom": 15.293, "positions_angstrom": {"Ge": [[13.131, 2.845, 10.458], [4.686, 14.472, 9.248], [6.153, 6.676, 8.119], [14.601, 13.838, 13.737], [9.8, 7.804, 0.186], [12.043, 9.706, 3.12], [7.678, 13.391, 11.725], [14.317, 8.841, 4.072], [13.731, 6.186, 0.851]], "Sb": [[5.534, 2.987, 1.898], [6.894, 11.905, 3.018], [2.101, 0.325, 2.155], [10.577, 6.87, 8.528], [5.337, 14.782, 5.014], [8.633, 12.64, 7.196], [11.633, 13.455, 9.994], [4.829, 7.977, 4.26], [14.195, 2.777, 14.826], [1.258, 10.042, 5.045], [1.371, 1.605, 9.32], [4.05, 7.501, 0.219], [12.075, 3.472, 6.861], [8.726, 8.419, 5.599], [11.954, 13.555, 4.929], [2.857, 6.1, 10.216]], "Te": [[9.126, 5.893, 2.001], [3.993, 5.89, 2.561], [10.904, 11.682, 13.986], [7.668, 12.747, 14.253], [9.358, 3.471, 7.867], [12.253, 4.018, 1.214], [4.97, 11.809, 5.144], [10.084, 1.404, 1.847], [2.811, 5.393, 14.02], [0.5, 12.618, 4.046], [1.796, 3.994, 7.736], [6.477, 10.218, 7.137], [12.402, 8.53, 0.585], [6.638, 6.478, 14.573], [13.072, 5.149, 8.888], [13.773, 1.395, 8.043], [10.765, 10.77, 6.116], [0.369, 7.542, 10.513], [7.813, 8.406, 9.151], [9.379, 11.797, 10.434], [6.434, 0.483, 0.797], [13.027, 12.289, 2.382], [0.192, 6.757, 2.848], [3.546, 2.248, 3.922], [1.568, 11.777, 11.519], [12.96, 10.351, 8.037], [6.035, 3.616, 13.27], [0.565, 9.997, 9.278], [2.72, 13.219, 8.052], [13.042, 0.148, 15.086], [0.157, 6.345, 14.029], [2.944, 9.286, 12.906], [2.886, 10.144, 2.684], [9.958, 7.173, 12.857], [4.079, 1.409, 10.552], [11.718, 8.899, 10.139], [0.317, 3.102, 11.454], [0.144, 14.308, 11.285], [0.612, 3.162, 1.844], [4.434, 13.917, 1.978], [1.218, 8.909, 0.793], [2.647, 2.172, 0.085], [11.772, 3.374, 12.742], [7.566, 9.106, 14.271], [2.59, 7.06, 5.786], [6.622, 15.154, 7.651], [10.794, 0.092, 11.945], [5.023, 0.95, 13.522], [12.482, 6.059, 12.66], [5.085, 10.985, 14.105], [1.333, 13.269, 0.099], [13.738, 7.464, 6.269], [9.567, 3.182, 3.91], [10.777, 6.857, 4.061], [4.406, 3.484, 7.122], [8.219, 0.582, 11.136], [8.557, 13.725, 4.445], [10.657, 14.719, 7.633], [7.846, 9.255, 3.021], [9.358, 4.964, 10.223], [6.772, 6.137, 5.62], [8.281, 2.729, 15.194], [3.766, 8.013, 8.229], [10.423, 12.719, 1.254], [2.762, 15.199, 6.113], [14.996, 1.552, 5.404], [12.821, 0.911, 3.906], [13.622, 11.389, 13.853], [3.374, 13.312, 13.44], [14.366, 13.038, 6.377], [6.946, 2.389, 4.343], [4.831, 8.053, 11.275], [14.308, 5.057, 4.898], [5.348, 12.549, 10.871], [5.739, 4.411, 9.391]]}}, "run_times": ["melt and quench on a learned NEP in LAMMPS, and an anneal on PET-MAD-S 1.6, 6 runs (100 atoms): 886 to 1,050 s each on 4 vCPUs (AMD EPYC).", "r²SCAN+rVV10 relaxation in VASP, 6 runs (100 atoms): 1,236 to 3,008 s each on 16 vCPUs (AMD EPYC, Intel Xeon).", "r²SCAN response to a field in VASP, 2 runs (100 atoms): 3,887 to 13,512 s each on 16 vCPUs (AMD EPYC, Intel Xeon).", "r²SCAN+rVV10 elastic constants in VASP, 6 runs (100 atoms): 1,078 to 2,183 s each on 16 vCPUs (AMD EPYC, Intel Xeon).", "HSE06 levels in VASP, 4 runs (100 atoms): 232 to 308 s each on 16 vCPUs (AMD EPYC, Intel Xeon).", "r²SCAN optical spectrum in VASP, 4 runs (100 atoms): 403 to 900 s each on 16 vCPUs (AMD EPYC, Intel Xeon).", "r²SCAN response to a field in VASP, with no result, 2 runs: 139 to 146 s each on 16 vCPUs (AMD EPYC).", "r²SCAN+rVV10 force constants in VASP (100 atoms): 1,246 s on 16 vCPUs (AMD EPYC)."]}